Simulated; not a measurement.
{"formula": "YTaO4", "space_group": "P2/c", "property": "Seebeck coefficient against doping and temperature", "of": {"carriers": "holes"}, "method": {"name": "Boltzmann equation at a constant relaxation time, on r²SCAN's bands with spin–orbit coupling", "program": "The DFT code and BoltzTraP2 26.3.1", "known_error": "In our only tests with gaps over 1 eV in r²SCAN, on three oxides and TiCoSb, whose gaps reach 2.2 eV, it fell short of all 14 measured coefficients, typically by a third."}, "notes": ["BoltzTraP2 interpolated the bands from 235 k-points that symmetry leaves distinct, and misses further points near the edges by about 1 meV.", "Each mass is that of one parabolic band with as many holes and the same conductivity or Seebeck coefficient.", "The values without an axis are for grains of all orientations side by side. In so low a symmetry the axes are the conductivity's principal ones, which are found anew at each doping and temperature.", "While one sign of carrier conducts, the coefficient depends on how the relaxation time changes with energy, and not on its length. The second set of values has scattering in proportion to the density of states, which in doped crystals missed measurements by more, nearly always falling short, and sometimes had the wrong sign.", "Doping only moves the Fermi level in the static crystal's bands, which is crude at 10²¹ per cm³. Phonon drag and polarons are left out, and whether the crystal can be so doped or so heated isn't calculated.", "The remaining notes are on the crystal's structure and ground state.", "In a wide-gap oxide of Ti, V, Nb, Ta, Mo or W, the gap in r²SCAN is typically 0 to 15% below the measured edge of absorption, by our tests."], "caution": "Some of these results are doubtful; see the notes after them.", "values": {"net_doping_per_cm3": [1e+18, 1e+19, 1e+20, 1e+21], "seebeck_coefficient_microvolt_per_K": {"300 K": [609, 412, 224, 87], "600 K": [732, 534, 340, 173], "900 K": [815, 616, 420, 237]}, "seebeck_coefficient_with_scattering_by_density_of_states_microvolt_per_K": {"300 K": [538, 342, 158, 26], "600 K": [641, 443, 249, 76], "900 K": [711, 513, 316, 132]}, "seebeck_coefficient_by_axis_microvolt_per_K": {"best conducting": {"300 K": [610, 412, 223, 75], "600 K": [714, 516, 321, 147], "900 K": [788, 590, 393, 209]}, "second": {"300 K": [617, 419, 232, 100], "600 K": [748, 551, 356, 189], "900 K": [833, 634, 438, 254]}, "third": {"300 K": [598, 401, 215, 106], "600 K": [758, 560, 368, 213], "900 K": [849, 651, 455, 270]}}, "conductivity_over_relaxation_time_1e18_per_ohm_m_s": {"300 K": [0.012, 0.12, 1.1, 9.3], "600 K": [0.009, 0.09, 0.88, 7.5], "900 K": [0.0068, 0.067, 0.67, 6.1]}, "conductivity_over_relaxation_time_by_axis_1e18_per_ohm_m_s": {"best conducting": {"300 K": [0.02, 0.2, 2.0, 15], "600 K": [0.015, 0.14, 1.4, 11], "900 K": [0.0098, 0.098, 0.96, 8.3]}, "second": {"300 K": [0.0091, 0.09, 0.88, 7.9], "600 K": [0.0076, 0.076, 0.75, 6.8], "900 K": [0.0062, 0.062, 0.61, 5.8]}, "third": {"300 K": [0.0062, 0.062, 0.58, 4.5], "600 K": [0.0049, 0.049, 0.48, 4.4], "900 K": [0.0043, 0.043, 0.43, 4.1]}}, "fermi_level_below_the_valence_band_top_eV": {"300 K": [-0.12, -0.06, 0.01, 0.12], "600 K": [-0.3, -0.19, -0.06, 0.08], "900 K": [-0.53, -0.35, -0.17, 0.02]}, "conductivity_mass_in_electron_masses": {"300 K": [2.4, 2.4, 2.5, 3.0], "600 K": [3.1, 3.1, 3.2, 3.7], "900 K": [4.2, 4.2, 4.2, 4.6]}, "seebeck_mass_in_electron_masses": {"300 K": [2.5, 2.5, 2.5, 3.1], "600 K": [3.2, 3.2, 3.2, 3.8], "900 K": [4.0, 4.0, 4.1, 4.4]}, "highest_power_factor_over_relaxation_time_1e10_W_per_m_K2_s": {"300 K": 7.2, "600 K": 22, "900 K": 34}, "doping_at_that_power_factor_per_cm3": {"300 K": 5e+20, "600 K": 1e+21, "900 K": 1e+21}, "seebeck_coefficient_at_that_power_factor_microvolt_per_K": {"300 K": 120, "600 K": 173, "900 K": 237}, "gap_of_these_bands_eV": 4.56}, "structure": {"cell": {"a": 5.115, "b": 5.459, "c": 5.305, "beta": 96.47}, "sites": [["Y", "2e", 0, 0.2339, 0.25], ["Ta", "2f", 0.5, 0.6947, 0.25], ["O", "4g", 0.2513, 0.0841, 0.5994], ["O", "4g", 0.2683, 0.4367, 0.9925]], "relaxed_in": "r²SCAN", "starting_structure": "a measured one from the Crystallography Open Database"}, "ground_state": {"method": "r²SCAN", "program": "dft", "energy_above_hull_meV_per_atom": 0, "magnetic_order": "none"}, "notes_on_the_results": {"notes": ["The bands have a gap of 4.56 eV, against a gap of 4.59 eV without spin–orbit coupling.", "Within 0.3 eV of their top, the valence bands have maxima at Γ (one valley), at Γ (one valley, 0.16 eV lower), at a point near k = (0.28, 0.5, −0.25) (2 valleys, 0.22 eV lower) and at the zone-boundary point k = (0.5, 0, 0) (one valley, 0.27 eV lower). Here k is in the reciprocal axes of the conventional cell. Valleys with a barrier of under 15 meV between them count as one.", "The highest power factor is sought among the dopings of 10¹⁷ to 10²¹ per cm³ that give the coefficient the carriers' own sign, and leave the Fermi level within 0.5 eV of the gap. At 600 and 900 K it is still rising at one of those limits."]}, "run_times": {"this_property": ["r²SCAN+SOC single point with band energies, 3 runs (12 atoms, 72 k-points): from 24 s (bands at 87 k-points) to 89 s (bands at 176 k-points) on 16 vCPUs, summing to 2.3 min.", "BoltzTraP2, band interpolation and Boltzmann transport (12 atoms, 12 bands, 235 irreducible k-points): 8 s on 4 vCPUs (Intel Xeon).", "BoltzTraP2, band interpolation and search for valleys (12 atoms, 12 bands, 235 irreducible k-points): 4 s on 4 vCPUs (Intel Xeon).", "Together these used 38 vCPU-minutes."]}}